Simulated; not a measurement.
{"formula": "MgMn4O8", "space_group": "Imm2", "property": "electric field gradients and quadrupole couplings", "method": {"name": "r²SCAN+U (U = 1.7 eV on Mn)", "program": "dft", "known_error": "In our tests on 74 crystals, none a known magnet or with a U, 83 quadrupole couplings lay typically 10% from the measured ones, but small ones can be far off, and in four salts with nearly degenerate d orbitals Fe's Mössbauer splittings were mostly 1.6 to 3 times too large."}, "notes": ["The gradients are for atoms at rest. Vzz is the tensor's principal value of largest size. A coupling is the size of eQVzz/h, for the isotope's tabulated quadrupole moment Q (Stone, IAEA, INDC(NDS)-0833, 2021). A site's number counts its element's sites in the structure's order.", "The remaining notes are on the crystal's structure and ground state.", "In our tests on oxides, the gap in r²SCAN with a U missed measured ones by 0.5 eV on average, and was about as often too wide as too narrow.", "r²SCAN+U can choose the wrong magnetic order, or give one to a crystal that really has none."], "caution": "Some of these results are doubtful; see the notes after them.", "values": {"sites": {"Mg": {"Vzz_1e21_V_per_m2": 0.57, "asymmetry": 0.8, "isotope": "25Mg", "quadrupole_coupling_size_MHz": 2.73, "highest_NQR_line_MHz": 0.746}, "Mn1": {"Vzz_1e21_V_per_m2": 2.54, "asymmetry": 0.95, "Vzz_axis": "towards a neighbouring O", "isotope": "55Mn", "quadrupole_coupling_size_MHz": 20.2, "highest_NQR_line_MHz": 5.39}, "Mn2": {"Vzz_1e21_V_per_m2": 3.92, "asymmetry": 0.9, "isotope": "55Mn", "quadrupole_coupling_size_MHz": 31.3, "highest_NQR_line_MHz": 8.41}, "O1": {"Vzz_1e21_V_per_m2": 4.56, "asymmetry": 1.0, "isotope": "17O", "quadrupole_coupling_size_MHz": 2.82, "highest_NQR_line_MHz": 0.747}, "O2": {"Vzz_1e21_V_per_m2": -2.68, "asymmetry": 0.94, "isotope": "17O", "quadrupole_coupling_size_MHz": 1.66, "highest_NQR_line_MHz": 0.443}, "O3": {"Vzz_1e21_V_per_m2": -7.75, "asymmetry": 0.39, "isotope": "17O", "quadrupole_coupling_size_MHz": 4.8, "highest_NQR_line_MHz": 1.4}, "O4": {"Vzz_1e21_V_per_m2": -4.65, "asymmetry": 0.5, "isotope": "17O", "quadrupole_coupling_size_MHz": 2.88, "highest_NQR_line_MHz": 0.826}}}, "structure": {"cell": {"a": 5.712, "b": 5.751, "c": 8.731}, "sites": [["Mg", "2a", 0, 0, 0], ["Mn", "4c", 0.2438, 0, 0.3648], ["Mn", "4d", 0, 0.2451, 0.6133], ["O", "4c", 0.223, 0, 0.5814], ["O", "4c", 0.2744, 0, 0.138], ["O", "4d", 0, 0.2148, 0.3618], ["O", "4d", 0, 0.2763, 0.8646]], "relaxed_in": "r²SCAN+U (U = 1.7 eV on Mn)", "starting_structure": "a calculated one from the Alexandria database"}, "ground_state": {"method": "r²SCAN+U", "program": "dft", "energy_above_hull_meV_per_atom": 60, "magnetic_order": "ferrimagnetic"}, "notes_on_the_results": {"notes": ["By Löwdin's projections, Mn1's d orbitals hold 4.97 electrons, and dxy + dx²−y² − (dxz + dyz)/2 − dz² is +0.02, with z along the axis of Vzz; Mn2's d orbitals hold 5.05 electrons, and dxy + dx²−y² − (dxz + dyz)/2 − dz² is +0.22, with z along the axis of Vzz. These counts move charge from anions to cations, so they compare only between sites with like neighbours, and to about 0.03 electron. A positive imbalance makes Vzz more positive, but uneven p orbitals, which aren't counted, often outweigh it.", "The gradients are those of the magnetic state, whose order, uneven filling of the orbitals or slight distortion can give a site a gradient or an asymmetry that the structure's symmetry forbids. Where it makes a site's atoms differ, the largest is given. Vzz runs from −3.34 to +3.92 at Mn2, from −7.75 to −6.81 at O3 and from −4.65 to −4.18 at O4. An NQR line leaves out the hyperfine field of that order, which would split it.", "Where the asymmetry is near 1, Vzz's sign and axis say little.", "The remaining notes are on the crystal's structure and ground state.", "Another structure of this formula, one from the Materials Project in space group R-3m, lies 9 meV per atom below the crystal.", "In rougher runs, whose k-points may differ, another magnetic order lies only 2.3 meV per Mn above the one that is given, and has a gap in r²SCAN+U that is about 0.6 eV wider.", "In its magnetic order, a distortion strains the crystal by up to 0.4% and shifts atoms by up to 0.01 Å, which is averaged out in the structure that is given.", "The electrons with a U may settle in several states, and this is the lowest that a search found in this cell."]}, "run_times": {"this_property": ["r²SCAN+U single point with electric field gradients (13 atoms, 300 k-points, spin-polarised): 26 s on 16 vCPUs (AMD EPYC).", "r²SCAN+U single point (13 atoms, 300 k-points, spin-polarised): 42 s on 16 vCPUs (Intel Xeon).", "Together these used 18 vCPU-minutes."]}}